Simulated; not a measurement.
{"guest": "F", "face": "hexagonal MoSi₂(10-11)", "about": "F on the face and between the atoms under it. That bears on whether it gathers at the face of a growing film of MoSi2, or is buried in it. The face was cut from the crystal with a = 4.61, c = 6.60 Å, with Si outermost.", "coverage": "4 F atoms in the cell, or 5.6 on each nm². One goes under the face while the others stay on their sites.", "method": "Plane-wave PAW DFT in VASP 6.6.1, with its usual datasets at 450 eV. rev-vdW-DF2 made the structures, from the proposals of the learned potential PET-MAD. RPBE, BEEF-vdW and r²SCAN+rVV10 are single points on those, with all lengths scaled to each one's own lattice. The face is an ideal one, in a small cell with no other defect, and energies are electronic unless they say otherwise. The slab is Mo18Si40, 10.2 Å thick with its lowest 18 atoms held, in a cell of 0.71 nm² by 23.8 Å. Its k-mesh is 3×3 for structures and 4×4 shifted for energies, which are extrapolated from a Gaussian smearing of 0.2 eV, and have a dipole correction. The slab's runs have no spin, and each state was tested for a magnet from one start in rev-vdW-DF2. Against rev-vdW-DF2's, lengths are +0.5% in RPBE, +0.0% in BEEF-vdW, -0.5% in r²SCAN+rVV10. A depth is measured from the surface that a ball of radius 4 Å traces as it rolls over the film's nuclei. An atom is on the face where that is negative, shallow down to 2.15 Å, and deep from there to 4.3 Å.", "search": "PET-MAD relaxed 64 layers on the lone atom's sites, and DFT 3 of them. The layer is the lowest whose atoms all stay apart and on the face. The atom that goes under is PET-MAD's most weakly bound, among those whose removal moves no other by over 0.9 Å, if there are any. PET-MAD relaxed 480 starts of that atom, on the face and under it, and found 66 minima that leave the other atoms on their sites. DFT relaxed the lowest few of each zone, and also started in up to three shallow holes where PET-MAD has no minimum. A zone's state is the lowest that ended there. Any structure in which whole planes of the film had slid was set aside, even if lower, since these values are for the unfaulted film. PET-MAD then tried 96 bands between near minima, and 48 pushes of the atom. A top is the highest saddle that DFT converged on the lowest route that was found between two states, and was followed down on both sides. A route may begin at any site on the face whose depth is less than −0.8 Å, since moves along the face are taken to be easier. A lower state or route may exist, and a hop this near the face needn't have the bulk's barrier. Last, as a test, each buried state with a film atom over 0.6 Å off its clean site was shaken at random, by about 0.08 Å an atom, and relaxed again. One such shake can miss an unstable state.", "known_errors": ["Our check against measurements, mostly quoted ones, had only lone atoms in pure metals, with no halogen and only two on a lattice site. It added the interstitials' zero-point energies. For the deepest H's energy against the enthalpy of solution in the bulk, in 14 cases (H), rev-vdW-DF2 was off by a mean 0.11 eV (24% of their mean size), and by 21% in the changes between them, which met our mark. The first figure is 42% in RPBE, 52% in BEEF-vdW and 23% in r²SCAN+rVV10. For the face's state against the deepest, beside the enthalpy of segregation, in 15 cases (C, S, Si and H), rev-vdW-DF2 was off by a mean 0.29 eV (23% of their mean size), and by 56% in the changes between them, which missed our mark. The first figure is 25% in RPBE, 25% in BEEF-vdW and 30% in r²SCAN+rVV10. Those on a lattice site were off by 0.70 eV (50%) and 0.75 eV (79%), against measurements that we had marked beforehand as weak.", "For the barriers against measured ones, most of which are of diffusion in the bulk and were set beside the inner hop's, in 15 cases (C, H, N and O), rev-vdW-DF2 was off by a mean 0.24 eV (18% of their mean size), and by 34% in the changes between them, which missed our mark. The first figure is 17% in RPBE, 19% in BEEF-vdW and 19% in r²SCAN+rVV10.", "In random samples, the differences between a case's states and tops moved by a mean 0.01 eV (1% of their mean size) and at most 0.10 eV, in 174 cases, with two more k-points each way in rev-vdW-DF2. Lone atoms' formation energies then moved by a mean 0.01 eV (1% of their mean size) and at most 0.14 eV, in 171 cases. The Bader charges' grid wasn't tested.", "Our DFT code, a second code with its own datasets, differed on the energies between states and tops by a mean 0.02 eV (1% of their mean size) and at most 0.14 eV, in 122 cases, and in r²SCAN+rVV10 by a mean 0.02 eV (1% of their mean size) and at most 0.15 eV, in 122 cases. It didn't repeat the formation energies.", "On lattice sites, a larger slab moved those differences in rev-vdW-DF2 by a mean 0.11 eV (13% of their mean size) and at most 0.53 eV, in 18 cases, and the formation energies by a mean 0.09 eV (5% of their mean size) and at most 0.59 eV, in 20 cases.", "Between the atoms, a larger slab moved those differences in rev-vdW-DF2 by a mean 0.08 eV (4% of their mean size) and at most 0.37 eV, in 9 cases, and the formation energies by a mean 0.05 eV (4% of their mean size) and at most 0.20 eV, in 9 cases.", "With three times the starts, on the same potential, 1 of 119 states and 1 of 15 tops were new or over 0.05 eV lower."], "states": {"on the face": {"mean_formation_energy_eV": {"from": "HF less ½ H2, in the gas", "rev-vdW-DF2": -1.26, "RPBE": -1.02, "BEEF-vdW": -1.24, "r²SCAN+rVV10": -1.4, "range": "0.38 eV, 31% of their mean size", "signs": "agree"}, "in_rev-vdW-DF2": {"depth_Å": -1.62, "height_over_the_clean_face's_outermost_atoms_Å": 2.16, "nearest_neighbours_Å": {"Si": [1.62]}, "nearest_other_guest_Å": 2.53, "bader_charge_e": -0.82, "largest_move_of_a_film_atom_Å": 0.92, "strain_energy_of_the_film_without_its_guests_on_the_structures_mesh_eV": 1.07, "wavenumbers_cm-1": "142 185 641", "it_and_its_neighbours_Å": "F 0.00 0.00 2.16; Si -0.24 0.30 0.59; F 2.74 1.15 1.15; F -3.96 -3.35 1.19; F -0.04 2.02 0.64"}}, "shallow": {"energy_over_that_on_the_face_eV": {"rev-vdW-DF2": 4.61, "RPBE": 5.02, "BEEF-vdW": 4.94, "r²SCAN+rVV10": 4.89, "range": "0.41 eV, 8% of their mean size", "signs": "agree"}, "in_rev-vdW-DF2": {"depth_Å": 1.42, "height_over_the_clean_face's_outermost_atoms_Å": -2.11, "nearest_neighbours_Å": {"Si": [1.76, 2.08], "Mo": [2.05]}, "nearest_other_guest_Å": 4.0, "bader_charge_e": -0.96, "largest_move_of_a_film_atom_Å": 0.66, "strain_energy_of_the_film_without_its_guests_on_the_structures_mesh_eV": 3.02, "wavenumbers_cm-1": "209 347 526", "it_and_its_neighbours_Å": "F 0.00 0.00 -2.11; Si 0.79 1.36 -2.89; Mo 0.88 -1.70 -1.36; Si -1.37 -0.78 -3.47; F -1.15 1.14 1.55; F 0.57 -3.98 1.36; F -3.66 1.94 0.69"}}, "deep": {"energy_over_that_on_the_face_eV": {"rev-vdW-DF2": 4.86, "RPBE": 5.21, "BEEF-vdW": 5.2, "r²SCAN+rVV10": 5.16, "range": "0.35 eV, 7% of their mean size", "signs": "agree"}, "in_rev-vdW-DF2": {"depth_Å": 2.71, "height_over_the_clean_face's_outermost_atoms_Å": -3.36, "nearest_neighbours_Å": {"Si": [1.81, 1.96], "Mo": [2.07]}, "nearest_other_guest_Å": 4.64, "bader_charge_e": -0.98, "largest_move_of_a_film_atom_Å": 0.77, "strain_energy_of_the_film_without_its_guests_on_the_structures_mesh_eV": 2.87, "wavenumbers_cm-1": "267 327 484", "it_and_its_neighbours_Å": "F 0.00 0.00 -3.36; Si -0.91 -1.56 -3.31; Si 1.17 0.73 -1.98; Mo -0.82 1.38 -4.68; F -0.48 0.54 1.22; F 0.81 -4.05 1.35; F -3.16 1.44 0.81"}}}, "barriers": {"rates": "By transition-state theory for one atom, at kT/h over the highest in free energy of the top and the two states, with no tunnelling or count of equivalent paths. Only that atom vibrates, harmonically and as in rev-vdW-DF2, with modes under 50 cm⁻¹ raised to that. At a top it has the two modes across its own motion.", "°C": [200, 300, 400], "from the face to the shallow state": {"route": "PET-MAD's route has 3 saddles, of which DFT tried the highest 1. DFT tried the tops of 3 routes.", "inward": {"barrier_eV": {"rev-vdW-DF2": 4.84, "RPBE": 5.2, "BEEF-vdW": 5.16, "r²SCAN+rVV10": 5.13, "range": "0.36 eV, 7% of their mean size"}, "rev-vdW-DF2_zero_point_change_to_the_top_eV": -0.01, "rev-vdW-DF2_prefactor_at_300_°C_per_s": "2.5e+12", "log10_rate_constant_per_s": {"rev-vdW-DF2": [-39.1, -30.1, -23.8], "RPBE": [-42.9, -33.2, -26.4], "BEEF-vdW": [-42.5, -32.9, -26.2], "r²SCAN+rVV10": [-42.1, -32.6, -25.9], "range": [3.8, 3.1, 2.6]}}, "outward": {"no_single_barrier_or_rate": "On PET-MAD the route passes a minimum 4.8 eV under this state, at a depth of -1.4 Å, from which it has to climb 0.7 eV. If it is that deep, it would hold the atom, and the top's height wouldn't give the time that this way takes.", "top_over_this_state_eV": {"rev-vdW-DF2": 0.22, "RPBE": 0.18, "BEEF-vdW": 0.22, "r²SCAN+rVV10": 0.24, "range": "0.06 eV, 28% of their mean size"}}, "top_in_rev-vdW-DF2": {"depth_Å": 1.79, "height_over_the_clean_face's_outermost_atoms_Å": -2.11, "nearest_neighbours_Å": {"Si": [1.74, 2.12], "Mo": [2.05]}, "nearest_other_guest_Å": 4.01, "bader_charge_e": -0.96, "largest_move_of_a_film_atom_Å": 0.89, "strain_energy_of_the_film_without_its_guests_on_the_structures_mesh_eV": 3.44, "wavenumbers_cm-1": "361 506", "it_and_its_neighbours_Å": "F 0.00 0.00 -2.11; Si 0.79 1.34 -2.89; Mo 0.83 -1.73 -1.37; Si -1.40 -0.84 -3.47; F -1.03 0.52 1.74; F 0.57 -4.01 1.37; F -3.58 1.80 0.72"}, "minima_on_its_two_sides_in_rev-vdW-DF2": {"outer": {"is": "with a further guest on another site", "depth_Å": -1.06, "eV_against_the_top_on_the_structures_mesh": -4.75}, "inner": {"is": "shallow", "depth_Å": 1.43, "eV_against_the_top_on_the_structures_mesh": -0.22}}}, "from the shallow state to the deep state": {"route": "PET-MAD's route has 10 saddles, of which DFT tried the highest 3. DFT tried the tops of 3 routes.", "inward": {"no_single_barrier_or_rate": "In rev-vdW-DF2 on the structures' mesh, the route passes a minimum 0.45 eV under this state, at a depth of 2.8 Å, from which it has to climb 0.81 eV. That minimum would hold the atom, and the top's height wouldn't give the time that this way takes.", "top_over_this_state_eV": {"rev-vdW-DF2": 0.4, "RPBE": 0.25, "BEEF-vdW": 0.42, "r²SCAN+rVV10": 0.47, "range": "0.22 eV, 57% of their mean size"}}, "outward": {"no_single_barrier_or_rate": "In rev-vdW-DF2 on the structures' mesh, the route passes a minimum 0.65 eV under this state, at a depth of 2.8 Å, from which it has to climb 0.66 eV. That minimum would hold the atom, and the top's height wouldn't give the time that this way takes.", "top_over_this_state_eV": {"rev-vdW-DF2": 0.16, "RPBE": 0.06, "BEEF-vdW": 0.17, "r²SCAN+rVV10": 0.2, "range": "0.14 eV, 95% of their mean size"}}, "top_in_rev-vdW-DF2": {"depth_Å": 2.6, "height_over_the_clean_face's_outermost_atoms_Å": -3.31, "nearest_neighbours_Å": {"Si": [1.77, 2.14], "Mo": [2.08]}, "nearest_other_guest_Å": 4.95, "bader_charge_e": -0.95, "largest_move_of_a_film_atom_Å": 1.2, "strain_energy_of_the_film_without_its_guests_on_the_structures_mesh_eV": 3.69, "wavenumbers_cm-1": "291 437", "it_and_its_neighbours_Å": "F 0.00 0.00 -3.31; Si -0.93 -1.51 -3.31; Mo -0.82 1.35 -4.67; Si 1.00 0.62 -1.52; F -0.41 -0.15 1.62; F 0.81 -4.12 1.34; F -3.20 1.25 1.02"}, "minima_on_its_two_sides_in_rev-vdW-DF2": {"outer": {"is": "with one of the film's atoms moved by over 1.5 Å", "depth_Å": 2.75, "eV_against_the_top_on_the_structures_mesh": -0.81}, "inner": {"is": "deep", "depth_Å": 2.73, "eV_against_the_top_on_the_structures_mesh": -0.17}}}}, "doubts": ["Some of these results are doubtful; see the notes after them."], "notes_on_the_results": {"doubts": ["The shallow state isn't the lowest that was found. A structure with one of the film's atoms moved by over 1.5 Å lies 0.81 eV lower, in rev-vdW-DF2 on the structures' mesh, and such structures weren't sought for themselves.", "The deep state isn't the lowest that was found. A structure with one of the film's atoms moved by over 1.5 Å lies 0.65 eV lower, in rev-vdW-DF2 on the structures' mesh, and such structures weren't sought for themselves.", "The top before the shallow state is mainly a motion of other atoms than the one that goes in, so its prefactors are rough.", "The top before the deep state is mainly a motion of other atoms than the one that goes in, so its prefactors are rough."]}, "run_times": ["rev-vdW-DF2 single points on a crystal at several volumes in VASP (9 atoms): 502 s on 16 vCPUs (Intel Xeon).", "RPBE single points on a crystal at several volumes in VASP (9 atoms): 166 s on 16 vCPUs (Intel Xeon).", "BEEF-vdW single points on a crystal at several volumes in VASP (9 atoms): 733 s on 16 vCPUs (AMD EPYC).", "r²SCAN+rVV10 single points on a crystal at several volumes in VASP (9 atoms): 584 s on 16 vCPUs (AMD EPYC).", "a search with the learned potential PET-MAD, 9 runs (58 to 62 atoms): 23 to 8,230 s each on 16 vCPUs (AMD EPYC, Intel Xeon).", "rev-vdW-DF2 relaxation of a slab in VASP, with the learned potential PET-MAD choosing the steps, 26 runs (58 to 62 atoms): 429 to 5,791 s each on 16 vCPUs (AMD EPYC, Intel Xeon).", "rev-vdW-DF2 single point on a slab in VASP, with Bader's charges by critic2, 8 runs (58 to 62 atoms): 369 to 606 s each on 16 vCPUs (AMD EPYC, Intel Xeon).", "RPBE, BEEF-vdW and r²SCAN+rVV10 single points on a slab in VASP, 6 runs (58 to 62 atoms): 1,697 to 3,306 s each on 16 vCPUs (AMD EPYC).", "rev-vdW-DF2 test for spin in VASP (58 atoms): 1,044 s on 16 vCPUs (AMD EPYC).", "rev-vdW-DF2 test for spin, force constants of a guest, and single point without it in VASP, 5 runs (62 atoms): 1,137 to 2,565 s each on 16 vCPUs (AMD EPYC, Intel Xeon).", "rev-vdW-DF2 search for a saddle in VASP, with the learned potential PET-MAD choosing the steps, 8 runs (62 atoms): 835 to 2,038 s each on 16 vCPUs (AMD EPYC).", "rev-vdW-DF2 relaxations from a saddle's two sides in VASP, with the learned potential PET-MAD choosing the steps, 2 runs (62 atoms): 3,796 to 4,056 s each on 16 vCPUs (AMD EPYC).", "rev-vdW-DF2 band between two minima in VASP, with the learned potential PET-MAD choosing the steps (62 atoms): 8,411 s on 32 vCPUs (AMD EPYC).", "rev-vdW-DF2 relaxation of a molecule, and its single points in four functionals, in VASP, 2 runs (2 atoms): 132 to 278 s each on 16 vCPUs (AMD EPYC, Intel Xeon)."]}